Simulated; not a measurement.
{"formula": "MgF2", "space_group": "P4_2/mnm", "property": "point defect", "of": {"defect": "interstitial Cu"}, "method": {"name": "HSE06 supercell at one k-point, with the atoms held where r²SCAN left them after a search in PBEsol, and corrected for its size", "program": "VASP 6.6.1, with our DFT code for the band gap and the permittivities, and pydefect 0.10.1 for the correction", "known_error": "Twelve levels of V to Ni in five semiconductors, none an oxide or halide, lay 0.2 eV too near the valence band on average and up to 0.75."}, "notes": ["Charges from +3 to −1 were calculated, in a supercell of 78 atoms whose images lie 9.7 Å apart. There, at one mean-value k-point, away from Γ, VASP relaxed 18 defect structures with PBEsol, and then, with r²SCAN, the best at each charge that the defect held. A relaxation stops, often at its first step in the second functional, once it is predicted to gain under 4 meV more in the first or 8 meV in the second, and that gain is counted. One that runs out of steps may have up to 50 meV left. The size correction (after Kumagai and Oba) uses a static permittivity of 4.6 to 5.4 by axis.", "VASP then ran HSE06 on five of the defect's structures and on the perfect cell, with the atoms held. Those are the states that were stable in r²SCAN or might become so, with any other spin that lay lowest in PBEsol but that neither of the two could hold, and the hybrid hasn't tested any other charge. The valence-band top is the perfect cell's highest level, moved by r²SCAN's step from its k-point to the true top, and the gap of 9.5 eV is HSE06's by our DFT code.", "Where Cu has a partly filled d or f shell, its levels are less sure, since its structures and spins come from semilocal functionals, and a hybrid too can misplace such a shell.", "Each charge's spin was chosen at a k-point that splits degenerate levels, and in PBEsol unless another came close there, so a higher one may be the true one. Only its likeliest places were calculated, so a lower one may have been missed. Only the nearest neighbours are listed, so longer bonds may be left out.", "The remaining notes are on the crystal's structure and ground state.", "The gap of a halide in r²SCAN is typically 25 to 35% too narrow, by our tests."], "caution": "Some of these results are doubtful; see the notes after them.", "values": {"host_band_gap_eV": 9.47, "stable_charges": [2, 1, 0, -1], "transition_levels": [{"charges": "+2/+1", "above_valence_band_eV": 3.41, "below_conduction_band_eV": 6.06}, {"charges": "+1/0", "above_valence_band_eV": 7.82, "below_conduction_band_eV": 1.65}, {"charges": "0/-1", "above_valence_band_eV": 7.9, "below_conduction_band_eV": 1.57}]}, "structure": {"cell": {"a": 4.622, "c": 3.046}, "sites": [["Mg", "2a", 0, 0, 0], ["F", "4f", 0.303, 0.303, 0]], "relaxed_in": "r²SCAN", "starting_structure": "a calculated one from the Materials Project"}, "ground_state": {"method": "r²SCAN", "program": "our DFT code", "energy_above_hull_meV_per_atom": 0, "magnetic_order": "none"}, "notes_on_the_results": {"notes": ["As the Fermi level rises through the gap, the defect's charge goes from +2 to +1, then 0, then −1. (+2/+1) lies 3.41 eV above the valence-band top and 6.06 eV below the conduction-band bottom. (+1/0) lies 7.82 eV above the valence-band top and 1.65 eV below the conduction-band bottom. (0/−1) lies 7.90 eV above the valence-band top and 1.57 eV below the conduction-band bottom.", "Counting from the valence-band top, the study from r²SCAN's energies, in the same gap, has (+3/+2) at 0.19 eV; (+2/+1) at 3.30 eV; (+1/0) at 7.70 eV; (0/−1) at 7.76 eV.", "At a charge of +1, it has 6 F at 1.90 to 2.29 Å. At a charge of 0, with one unpaired electron and 47% of the atoms' spin on one Cu, it has 4 F at 2.18 to 2.20 Å and 4 Mg at 2.57 Å. At a charge of +2, with one unpaired electron and 82% of the atoms' spin on one Cu, it has 6 F at 1.85 to 2.17 Å. At a charge of −1, it has 5 F at 2.38 to 2.90 Å and 4 Mg at 2.50 Å.", "The charge 0 is stable by only 0.04 eV, which is within this method's error, so it may not be stable at all. HSE06 often makes so wide a gap too narrow, by a few tenths of an eV or, in the widest, by over 2 eV, so levels may lie further from one edge or both than is given, and one just inside the true gap may be missed.", "The remaining notes are on the crystal's structure and ground state.", "The crystal's relaxation began in space group Pnnm with 6 atoms in the primitive cell, and ended within 0.03 Å of the higher symmetry of space group P4_2/mnm."]}, "run_times": {"this_property": ["Our DFT code, r²SCAN single point (6 atoms, 128 k-points): 4 s on 4 vCPUs (AMD EPYC).", "Our DFT code, HSE06 single point with band energies (6 atoms, 108 k-points, bands at 2 k-points): 10 s on 16 vCPUs (AMD EPYC).", "Our DFT code, r²SCAN single point with band energies (6 atoms, 490 k-points, bands at 4 k-points): 8 s on 4 vCPUs (AMD EPYC).", "Our DFT code, r²SCAN DFPT Γ-point phonons, permittivity and Born charges with their ground state (6 atoms, 128 k-points, further k-points of its own for the field's response): 13 s on 4 vCPUs (AMD EPYC).", "pydefect, finite-size charge corrections, 24 runs: 2 to 3 s each on 4 vCPUs (AMD EPYC), summing to 54 s.", "Its runs, timed or not, include those on the perfect crystal, and the semilocal search for the defect's structures."]}}